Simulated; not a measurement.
{"formula": "HfZr2Ni4Sb4", "space_group": "I-42m", "property": "large polarons", "method": {"name": "r²SCAN, by Fröhlich's model and Feynman's solution of it, from the band masses, the Born charges and the vibrations at Γ", "program": "dft", "known_error": "In our tests on six simple semiconductors and halides, the electrons' coupling lay within 20% of the value that follows from measurements in five (listed by Devreese, arXiv:cond-mat/0004497) and was half of it in CuCl (whose measured phonon we took from memory), and holes, edges of d or f bands and compounds of Pb, Bi or Po weren't tested."}, "notes": ["Spin–orbit coupling is left out. Where an edge is made of the levels of Hf or Sb, other than s levels, it can change that carrier's mass severalfold, and the other values change with the mass.", "Masses are in electron masses, at the polar phonons' energy from each band edge, and α is the Fröhlich coupling. The model leaves out short-range forces, which can trap a carrier whatever its α.", "Here k is in the reciprocal vectors of the cell that is given."], "caution": "Some of these results are doubtful; see the notes after them.", "structure": {"cell": {"a": 6.059, "c": 11.991}, "sites": [["Hf", "2a", 0, 0, 0], ["Zr", "4d", 0, 0.5, 0.25], ["Ni", "8i", 0.239, 0.239, 0.1283], ["Sb", "4c", 0, 0.5, 0], ["Sb", "4e", 0, 0, 0.2624]], "relaxed_in": "r²SCAN", "starting_structure": "a calculated one from the Open Quantum Materials Database"}, "values": {"electron_frohlich_coupling": 0.219, "electron_polaron_binding_meV": 6.6, "electron_polaron_mass_m_e": 0.92, "hole_frohlich_coupling": null, "hole_polaron_binding_meV": null, "hole_polaron_mass_m_e": null, "mean_longitudinal_polar_phonon_meV": 30}, "ground_state": {"method": "r²SCAN", "program": "dft", "energy_above_hull_meV_per_atom": 1, "magnetic_order": "none"}, "notes_on_the_results": {"notes": ["ε∞ is 17.81 and ε₀ is 21.6, and 1/ε∞ − 1/ε₀, as a mean over directions, is 0.00988. The longitudinal polar modes that screen most lie at about 30 meV.", "Electrons, at a point near k = (0.07, 0, 1): the conductivity mass is 0.88, and α uses ⟨√m⟩² = 1.1, over 2 bands. Summed over the polar modes, α is 0.22, and with a mean phonon of 30 meV the length √(ħ/2mω) is 10.8 Å. The polaron is bound by 6.6 meV, and its mass is 0.92. With the band's anisotropy, the coupling is taken to add to the polaron's mass as α = 0.27 would in a round band. By direction and band, the masses run from about 0.48 to 3.2 or more, so one mass stands for them only roughly.", "Holes, at the zone-boundary point k = (0.5, 0.5, 0): the conductivity mass is 0.72, and α uses ⟨√m⟩² = 0.88. Summed over the polar modes, α is 0.20, and with a mean phonon of 30 meV the length √(ħ/2mω) is 11.9 Å. The polaron is bound by 6.0 meV, and its mass is 0.75. With the band's anisotropy, the coupling is taken to add to the polaron's mass as α = 0.27 would in a round band. By direction and band, the masses run from about 0.44 to 4.9 or more, so one mass stands for them only roughly. None of these numbers for the holes counts as a value, since in r²SCAN another valley at Γ, or a flat stretch of the band, lies within 0.05 eV of their edge, and the model leaves that out.", "With so narrow a calculated gap, ε∞ and a light band's mass can be far off, and the polarons' values with them.", "The remaining notes are on the crystal's structure and ground state.", "Without spin–orbit coupling, a narrow gap in r²SCAN of a compound of Sb, Te, Hg or Tl can be too wide as well as too narrow."]}, "run_times": {"this_property": ["r²SCAN DFPT Γ-point phonons, permittivity and Born charges with their ground state (11 atoms, 5×5×5 k-mesh, further k-points of its own for the field's response): 93 s on 16 vCPUs (Intel Xeon).", "r²SCAN single point with band energies (11 atoms, 5×5×5 k-mesh, bands at 98 k-points): 18 s on 16 vCPUs (Intel Xeon).", "r²SCAN single point with band energies, 3 runs (11 atoms, 5×5×5 k-mesh): from 16 s (bands at 3 k-points) to 54 s (bands at 42 k-points) on 4 vCPUs (Intel Xeon), summing to 86 s.", "Together these used 35 vCPU-minutes."]}}